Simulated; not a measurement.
{"formula": "YAu7Al5", "space_group": "Imm2", "property": "electric field gradients and quadrupole couplings", "method": {"name": "r²SCAN", "program": "dft", "known_error": "These runs use's own PAW data, which differ from the ground state's."}, "notes": ["The gradients are for atoms at rest. Vzz is the tensor's principal value of largest size. A coupling is the size of eQVzz/h, for the isotope's tabulated quadrupole moment Q (Stone, IAEA, INDC(NDS)-0833, 2021). A site's number counts its element's sites in the structure's order.", "Spin–orbit coupling is left out, which can move the gradients at and beside Au. In our tests it moved some heavy elements' by next to nothing, and Bi's in Bi₂Se₃ by over half."], "caution": "Some of these results are doubtful; see the notes after them.", "values": {"sites": {"Y": {"Vzz_1e21_V_per_m2": 4.56, "asymmetry": 0.37}, "Au1": {"Vzz_1e21_V_per_m2": 16.7, "asymmetry": 0.44, "Vzz_axis": "along c (towards a neighbouring Y)", "isotope": "197Au", "quadrupole_coupling_size_MHz": 221, "highest_NQR_line_MHz": 114}, "Au2": {"Vzz_1e21_V_per_m2": 13.2, "asymmetry": 0.8, "Vzz_axis": "along c (towards a neighbouring Y)", "isotope": "197Au", "quadrupole_coupling_size_MHz": 175, "highest_NQR_line_MHz": 96.3}, "Au3": {"Vzz_1e21_V_per_m2": 2.77, "asymmetry": 0.28, "Vzz_axis": "along a", "isotope": "197Au", "quadrupole_coupling_size_MHz": 36.6, "highest_NQR_line_MHz": 18.5}, "Au4": {"Vzz_1e21_V_per_m2": 13.7, "asymmetry": 0.98, "isotope": "197Au", "quadrupole_coupling_size_MHz": 181, "highest_NQR_line_MHz": 104}, "Au5": {"Vzz_1e21_V_per_m2": -8.38, "asymmetry": 0.84, "Vzz_axis": "at 34° to its shortest bond (to Al)", "isotope": "197Au", "quadrupole_coupling_size_MHz": 111, "highest_NQR_line_MHz": 61.6}, "Al1": {"Vzz_1e21_V_per_m2": 1.11, "asymmetry": 0.74, "isotope": "27Al", "quadrupole_coupling_size_MHz": 3.94, "highest_NQR_line_MHz": 1.09}, "Al2": {"Vzz_1e21_V_per_m2": 0.83, "asymmetry": 0.77, "isotope": "27Al", "quadrupole_coupling_size_MHz": 2.93, "highest_NQR_line_MHz": 0.804}}}, "structure": {"cell": {"a": 5.483, "b": 9.242, "c": 8.956}, "sites": [["Y", "2a", 0, 0, 0], ["Au", "2a", 0, 0, 0.3184], ["Au", "2a", 0, 0, 0.6715], ["Au", "2b", 0, 0.5, 0.2709], ["Au", "4d", 0, 0.3091, 0.5206], ["Au", "4d", 0, 0.3325, 0.9901], ["Al", "2b", 0, 0.5, 0.7447], ["Al", "8e", 0.2452, 0.2567, 0.2563]], "relaxed_in": "r²SCAN", "starting_structure": "a calculated one from the Alexandria database"}, "ground_state": {"method": "r²SCAN", "program": "dft", "energy_above_hull_meV_per_atom": 40, "magnetic_order": "none"}, "notes_on_the_results": {"notes": ["By Löwdin's projections in the DFT code, Au1's d orbitals hold 9.61 electrons, and dxy + dx²−y² − (dxz + dyz)/2 − dz² is −0.08, with z along the axis of Vzz; Au2's d orbitals hold 9.67 electrons, and dxy + dx²−y² − (dxz + dyz)/2 − dz² is −0.04, with z along the axis of Vzz; Au4's d orbitals hold 9.62 electrons, and dxy + dx²−y² − (dxz + dyz)/2 − dz² is −0.06, with z along the axis of Vzz. These counts move charge from anions to cations, so they compare only between sites with like neighbours, and to about 0.03 electron. A positive imbalance makes Vzz more positive, but uneven p orbitals, which aren't counted, often outweigh it.", "The gradient at Au1, Au2, Au3, Au4 and Au5 is less sure than the known error says. Those of linear gold(I) were 11 to 38% too small, and those of square-planar gold(III) up to 1.9 mm/s off, most of all where the measured one is near zero.", "At Y, Al1 and Al2, a coarser mesh of k-points may change the gradient by up to a quarter, or by 0.04 × 10²¹ V/m² where it is small.", "Where the asymmetry is near 1, Vzz's sign and axis say little."]}, "run_times": {"this_property": ["r²SCAN single point with electric field gradients (13 atoms, 864 k-points): 1.9 min on 4 vCPUs (Intel Xeon).", "r²SCAN single point with electric field gradients on a coarser k-mesh as a check (13 atoms, 384 k-points): 80 s on 4 vCPUs (Intel Xeon).", "r²SCAN single point (13 atoms, 384 k-points): 28 s on 16 vCPUs (Intel Xeon).", "Together these used 20 vCPU-minutes."]}}